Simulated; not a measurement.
{"formula": "SrPdCuAs2", "space_group": "P4/nmm", "property": "orbital make-up of the electronic states", "method": {"name": "r²SCAN, with Löwdin's projections of the states", "program": "our DFT code", "known_error": "In our tests on 61 crystals, our DFT code and VASP agreed within 0.05 eV on a centre and 1 point on a share nine times in ten, but another choice of orbitals often changes a share by 10 to 60% of itself, and typically moves a centre by 0.1 eV, or by 0.3 for an early metal's d and 0.7 for a metal's p."}, "notes": ["Our DFT code projects the states on free atoms' orbitals, made orthogonal by Löwdin's method, and our own script averages over energy, so counts and shares are approximate.", "A shell's centre is the mean energy of the middle 80% of its filled states, over all its element's atoms, and its marks are the means around their 10% and 90% points. Its count includes its share of the bonds, so a formally empty shell has one too.", "Energies are from the Fermi level, and states are counted down to −12 eV, or −17 for As 4s and As 4p. A shell may have gaps between its marks, so its centre is a mean and needn't be a level. Weight in a distant band can pull a mark far out, and the centre too.", "Densities of states are of both spins, and are converged to about 5%, except beside narrow peaks and in dips. Those at the Fermi level are averaged over about 0.1 eV, so beside a steep edge they take in its tail.", "The rest of the states lies in shells that aren't named, such as most elements' outer s, or in no orbital, as between the atoms. Most metals' empty p shells aren't projected on, so their neighbours' counts and shares take in part of that weight.", "The empty d shell of Sr is projected on for the shares, and not for the counts.", "The d shell of Sr is wide enough to take in part of the neighbours' states, so its weight at the Fermi level can be too high."], "values": {"filled_shells": {"Pd 4d": {"electrons_per_atom": 9.3, "centre_eV": -3.18, "lower_mark_eV": -4.9, "upper_mark_eV": -1.3}, "Cu 3d": {"electrons_per_atom": 9.7, "centre_eV": -3.5, "lower_mark_eV": -4.6, "upper_mark_eV": -2.3}, "As 4s": {"electrons_per_atom": 1.7, "centre_eV": -11.27, "lower_mark_eV": -12.5, "upper_mark_eV": -5.3}, "As 4p": {"electrons_per_atom": 4.0, "centre_eV": -3.51, "lower_mark_eV": -5.8, "upper_mark_eV": -0.7}}, "states_at_the_fermi_level_per_eV_per_atom": 0.43, "mean_states_per_eV_per_atom_in_ranges_from_the_fermi_level": {"−1.5 to 0 eV": 0.48, "−0.3 to 0 eV": 0.47, "0 to 0.3 eV": 0.39, "0 to 1.5 eV": 0.3}, "shares_at_the_fermi_level_percent": {"As 4p": 45, "Pd 4d": 24, "Sr 4d": 13, "Cu 3d": 7, "As 4s": 4, "the rest": 7}, "states_at_the_fermi_level_per_eV_per_atom_of_its_element": {"Sr 4d": 0.28, "Pd 4d": 0.52, "Cu 3d": 0.14, "As 4s": 0.045, "As 4p": 0.49}}, "structure": {"origin_choice": 2, "cell": {"a": 4.419, "c": 9.848}, "sites": [["Sr", "2c", 0.25, 0.25, 0.253], ["Pd", "2a", 0.75, 0.25, 0], ["Cu", "2c", 0.25, 0.25, 0.6179], ["As", "2b", 0.75, 0.25, 0.5], ["As", "2c", 0.25, 0.25, 0.8658]], "relaxed_in": "r²SCAN", "starting_structure": "a calculated one from the Open Quantum Materials Database"}, "ground_state": {"method": "r²SCAN", "program": "our DFT code", "energy_above_hull_meV_per_atom": 31, "magnetic_order": "none"}, "notes_on_the_results": {"notes": ["Within 1.5 eV of the Fermi level the density of states, per eV and atom and averaged over about 0.1 eV, is highest (0.66) at −0.90 eV. It stays above half of that from −1.18 to +0.72 eV. Within 1.5 eV of the Fermi level it is lowest (0.13) at +1.45 eV."]}, "run_times": {"this_property": ["Our DFT code, r²SCAN single point with density of states, 2 runs (10 atoms, 256 k-points, 1,575-point k-mesh for the density of states): 32 to 34 s each on 16 vCPUs (Intel Xeon).", "Of these, the runs added for the analysis of the shells (methods run: r²SCAN) used 8.5 vCPU-minutes.", "Of these, the runs added for the analysis of the Fermi level (methods run: r²SCAN) used 9.1 vCPU-minutes.", "A calculation may also rest on runs that weren't added for it."]}}